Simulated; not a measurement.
{"formula": "LaPtCuGe2", "space_group": "I-4m2", "property": "electric field gradients and quadrupole couplings", "method": {"name": "r²SCAN", "program": "dft", "known_error": "These runs use's own PAW data, which differ from the ground state's."}, "notes": ["The gradients are for atoms at rest. Vzz is the tensor's principal value of largest size. A coupling is the size of eQVzz/h, for the isotope's tabulated quadrupole moment Q (Stone, IAEA, INDC(NDS)-0833, 2021).", "Spin–orbit coupling is left out, which can move the gradients at and beside Pt. In our tests it moved some heavy elements' by next to nothing, and Bi's in Bi₂Se₃ by over half.", "We haven't compared a gradient at Pt with measurement, so the known error doesn't cover it."], "caution": "Some of these results are doubtful; see the notes after them.", "values": {"sites": {"La": {"Vzz_1e21_V_per_m2": -1.25, "asymmetry": 0.0, "isotope": "139La", "quadrupole_coupling_size_MHz": 6.24, "highest_NQR_line_MHz": 1.34}, "Pt": {"Vzz_1e21_V_per_m2": -2.66, "asymmetry": 0.0, "Vzz_axis": "along c"}, "Cu": {"Vzz_1e21_V_per_m2": 0.24, "asymmetry": 0.0, "isotope": "63Cu", "quadrupole_coupling_size_MHz": 1.27, "highest_NQR_line_MHz": 0.636}, "Ge": {"Vzz_1e21_V_per_m2": 6.82, "asymmetry": 0.14, "isotope": "73Ge", "quadrupole_coupling_size_MHz": 32.3, "highest_NQR_line_MHz": 5.38}}}, "structure": {"cell": {"a": 4.302, "c": 10.22}, "sites": [["La", "2a", 0, 0, 0], ["Pt", "2c", 0, 0.5, 0.25], ["Cu", "2d", 0, 0.5, 0.75], ["Ge", "4e", 0, 0, 0.375]], "relaxed_in": "r²SCAN", "starting_structure": "a calculated one from the Alexandria database"}, "ground_state": {"method": "r²SCAN", "program": "dft", "energy_above_hull_meV_per_atom": 37, "magnetic_order": "none"}, "notes_on_the_results": {"notes": ["By Löwdin's projections in the DFT code, Pt's d orbitals hold 9.03 electrons, and dxy + dx²−y² − (dxz + dyz)/2 − dz² is +0.05, with z along the axis of Vzz. These counts move charge from anions to cations, so they compare only between sites with like neighbours, and to about 0.03 electron. A positive imbalance makes Vzz more positive, but uneven p orbitals, which aren't counted, often outweigh it.", "The gradient at Pt is what is left of large parts that cancel.", "At La, Cu and Ge, a coarser mesh of k-points may change the gradient by up to a quarter, or by 0.04 × 10²¹ V/m² where it is small."]}, "run_times": {"this_property": ["r²SCAN single point with electric field gradients (5 atoms, 4,096 k-points): 76 s on 4 vCPUs (Intel Xeon).", "r²SCAN single point with electric field gradients on a coarser k-mesh as a check (5 atoms, 2,025 k-points): 29 s on 4 vCPUs (Intel Xeon).", "r²SCAN single point (5 atoms, 972 k-points): 32 s on 4 vCPUs (Intel Xeon).", "Together these used 9.1 vCPU-minutes."]}}